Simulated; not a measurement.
{"material": "amorphous Si₄₆Al₃₃Ge₂₁ oxide", "family": "silicate glasses and oxynitrides", "design": {"base": "Si", "second": "Al", "second_percent": 33, "third": "Ge", "third_percent": 21, "fourth": null, "fourth_percent": 0, "nitrogen": 0}, "nominal_atomic_percent": {"Al": 11.64, "Ge": 7.41, "O": 64.73, "Si": 16.23}, "method": "One cell of this glass, which learned potentials quenched from the melt and DFT then relaxed. One cell's values scatter about the glass's. Springs kept the hot anions from pairing. So fast a quench leaves more disorder than a real glass has, and the composition may really crystallise or unmix. VASP then calculated the cells in r²SCAN+rVV10 at one k-point, without spin. A cell counts as relaxed if no force is over 0.15 eV/Å. A learned potential proposes how the ions follow a strain or a field, and directions in which it slides are pinned. That can leave one cell's modulus a fifth too high. The moduli are Voigt's averages, an upper bound. Neighbours are counted within 1.32 times the cation's usual distance to its three nearest anions, and their means are over the cations. The mean bond length averages each kind of bond's median. The formation energy is from the elements' crystals and molecules, whose runs had their own cutoff and k-meshes, with no correction. The electrons' responses are plain r²SCAN's. The spectrum is of independent electrons on a finer mesh, with the empty bands raised by HSE06's shift. Tauc's line is fitted where α is 30,000 to 100,000 per cm, and no gap is given where it ends well below the cells' lowest transitions. The index is at 633 nm, from ε∞ in a finite field, with that spectrum's dispersion.", "check_against_measurements": {"summary": "Against measurements on dense films and bulk glasses of oxides and oxynitrides, this method's mean error, and its root-mean-square error in a change, were: density 1% low and 5% (45 cases); Young's modulus 18% low and 21% (29 cases); index 1% high and 3% (34 cases); dielectric constant κ 3% low and 37% (76 cases); Tauc gap 13% low and 23% (31 cases, and 1 with no value). Over amorphous materials of all sorts, they were 1% high and 2% for 50 bond lengths, and 1% high and 13% for 53 coordination numbers. No formation energy or thermal conductivity was compared.", "properties": {"density": {"bar": "met", "least_change_taken_as_resolved": "12%"}, "Young's modulus": {"bar": "missed, with an error in a change of 21% (23% among films), against a bar of 11% and 64% for predicting no change", "least_change_taken_as_resolved": "26%"}, "refractive index": {"bar": "missed, with an error in a change of 4.1% among films, against a bar of 3.5% and 19% for predicting no change", "least_change_taken_as_resolved": "7%"}, "dielectric constant κ": {"bar": "missed, with an error in a change of 37% (45% among films), against a bar of 15% and 90% for predicting no change", "least_change_taken_as_resolved": "45%"}, "Tauc gap": {"bar": "missed, with an error in a change of 23%, against a bar of 9% and 39% for predicting no change", "least_change_taken_as_resolved": "26%"}, "mean bond length": {"bar": "missed, with an error in a change of 2.7% among films, against a bar of 2% and 22% for predicting no change", "least_change_taken_as_resolved": "4%"}, "mean coordination number": {"bar": "missed, with an error in a change of 13% (15% among films), against a bar of 10% and 69% for predicting no change", "least_change_taken_as_resolved": "17%"}}}, "atoms_in_the_cell": {"Al": 12, "Ge": 7, "O": 66, "Si": 17}, "density_g_per_cm3": 2.681, "youngs_modulus_gpa": 60.862, "mean_coordination": 4.083, "mean_bond_length_angstrom": 1.699, "formation_energy_ev_per_atom": -2.734, "bulk_modulus_gpa": 42.091, "shear_modulus_gpa": 24.171, "failures": [], "structure_from_the_learned_potential": {"cubic_cell_side_angstrom": 11.36, "positions_angstrom": {"Al": [[2.177, 1.691, 5.997], [3.524, 6.533, 2.941], [6.171, 3.2, 10.115], [7.979, 6.887, 6.093], [1.035, 7.819, 8.9], [7.05, 7.966, 3.798], [0.119, 11.356, 11.324], [11.088, 11.241, 5.753], [6.908, 11.244, 3.564], [1.275, 3.843, 7.103], [0.927, 0.252, 3.441], [0.776, 8.41, 2.295]], "Ge": [[8.412, 2.338, 8.002], [1.494, 4.503, 4.056], [2.051, 6.566, 0.192], [4.278, 4.677, 7.818], [11.285, 1.408, 8.476], [3.511, 11.352, 10.588], [10.17, 8.244, 4.838]], "O": [[9.13, 9.328, 8.505], [10.092, 6.949, 6.082], [5.182, 3.091, 2.053], [5.157, 7.417, 10.876], [0.447, 5.836, 0.113], [1.999, 10.873, 0.215], [9.589, 5.028, 2.696], [5.939, 0.67, 2.382], [2.307, 0.968, 2.685], [6.783, 0.244, 5.258], [5.866, 1.876, 11.183], [4.334, 9.898, 10.172], [4.906, 7.576, 2.416], [6.283, 9.515, 3.348], [1.058, 7.054, 7.381], [8.02, 5.341, 5.397], [7.023, 3.316, 4.022], [11.198, 4.746, 7.109], [3.469, 1.026, 9.219], [3.756, 1.698, 6.615], [10.08, 2.651, 8.381], [1.406, 10.057, 2.617], [1.244, 2.128, 7.496], [0.312, 3.517, 3.228], [7.883, 7.153, 2.557], [4.973, 3.097, 8.562], [0.472, 1.166, 10.082], [6.801, 9.034, 9.631], [5.814, 4.743, 10.75], [6.253, 7.142, 5.174], [3.86, 9.985, 2.198], [9.468, 2.348, 2.375], [2.655, 4.976, 2.909], [5.293, 5.216, 3.618], [10.643, 0.59, 4.075], [3.661, 6.786, 4.694], [10.915, 9.592, 5.516], [10.815, 0.187, 7.386], [1.395, 0.367, 5.214], [5.723, 0.602, 7.818], [0.503, 9.46, 8.773], [9.543, 3.33, 4.764], [1.887, 3.368, 5.416], [2.602, 4.49, 7.928], [10.617, 7.617, 9.857], [4.589, 5.994, 8.875], [7.627, 7.329, 7.706], [9.201, 6.315, 0.468], [11.17, 8.238, 0.883], [3.449, 5.533, 0.065], [7.209, 4.774, 1.778], [5.02, 4.996, 6.281], [2.216, 7.366, 1.839], [7.646, 3.08, 6.618], [10.982, 0.383, 1.631], [3.91, 0.76, 0.809], [8.233, 0.662, 7.523], [7.673, 2.945, 9.4], [5.996, 9.462, 0.768], [6.943, 9.777, 7.119], [8.4, 8.302, 4.93], [10.273, 10.301, 10.691], [0.88, 5.852, 4.993], [11.032, 7.795, 3.456], [2.166, 7.603, 10.179], [8.492, 11.223, 2.838]], "Si": [[6.913, 0.008, 6.838], [10.412, 9.313, 9.453], [7.617, 8.83, 8.248], [10.62, 6.985, 0.054], [8.042, 3.773, 5.231], [5.035, 6.051, 5.04], [4.768, 5.905, 10.497], [9.758, 0.777, 2.655], [4.475, 1.562, 8.017], [0.141, 6.16, 6.426], [6.193, 4.082, 2.849], [8.449, 5.842, 1.86], [5.321, 1.646, 1.307], [5.206, 9.121, 2.136], [2.703, 11.031, 1.819], [10.059, 3.593, 3.245], [5.591, 8.939, 10.654]]}}, "structure_relaxed_by_dft": {"cubic_cell_side_angstrom": 11.357, "positions_angstrom": {"Al": [[2.187, 1.694, 5.985], [3.506, 6.557, 2.949], [6.17, 3.2, 10.119], [7.992, 6.885, 6.086], [1.026, 7.828, 8.901], [7.039, 7.959, 3.796], [0.129, 11.353, 11.333], [11.094, 11.248, 5.75], [6.906, 11.234, 3.564], [1.274, 3.843, 7.104], [0.919, 0.261, 3.428], [0.771, 8.418, 2.289]], "Ge": [[8.425, 2.34, 8.01], [1.493, 4.503, 4.052], [2.047, 6.567, 0.194], [4.285, 4.672, 7.822], [11.302, 1.402, 8.482], [3.495, 11.35, 10.578], [10.164, 8.249, 4.828]], "O": [[9.124, 9.33, 8.512], [10.076, 6.948, 6.073], [5.173, 3.082, 2.06], [5.137, 7.42, 10.886], [0.443, 5.826, 0.109], [1.994, 10.867, 0.221], [9.592, 5.031, 2.692], [5.936, 0.664, 2.385], [2.305, 0.977, 2.681], [6.79, 0.246, 5.255], [5.869, 1.872, 11.182], [4.324, 9.896, 10.163], [4.898, 7.574, 2.424], [6.283, 9.512, 3.344], [1.038, 7.065, 7.38], [8.015, 5.34, 5.386], [7.028, 3.3, 4.024], [11.192, 4.745, 7.109], [3.469, 1.025, 9.204], [3.767, 1.715, 6.604], [10.095, 2.651, 8.406], [1.402, 10.058, 2.613], [1.253, 2.127, 7.486], [0.316, 3.511, 3.216], [7.869, 7.145, 2.554], [4.979, 3.094, 8.568], [0.501, 1.152, 10.088], [6.79, 9.024, 9.625], [5.813, 4.743, 10.756], [6.254, 7.139, 5.175], [3.857, 9.985, 2.215], [9.459, 2.347, 2.371], [2.653, 4.995, 2.907], [5.303, 5.207, 3.626], [10.632, 0.6, 4.082], [3.659, 6.777, 4.703], [10.897, 9.602, 5.504], [10.823, 0.182, 7.389], [1.396, 0.375, 5.201], [5.731, 0.602, 7.814], [0.506, 9.474, 8.779], [9.549, 3.331, 4.762], [1.888, 3.372, 5.414], [2.607, 4.486, 7.924], [10.621, 7.623, 9.852], [4.594, 5.997, 8.875], [7.632, 7.32, 7.702], [9.189, 6.311, 0.462], [11.163, 8.229, 0.881], [3.44, 5.525, 0.062], [7.21, 4.756, 1.78], [5.031, 4.989, 6.285], [2.211, 7.379, 1.838], [7.657, 3.083, 6.623], [10.991, 0.383, 1.647], [3.911, 0.751, 0.807], [8.243, 0.663, 7.524], [7.67, 2.941, 9.402], [5.99, 9.464, 0.765], [6.953, 9.774, 7.112], [8.394, 8.297, 4.916], [10.267, 10.311, 10.699], [0.867, 5.85, 4.991], [11.029, 7.788, 3.448], [2.162, 7.606, 10.176], [8.49, 11.207, 2.838]], "Si": [[6.923, 0.01, 6.837], [10.407, 9.326, 9.456], [7.614, 8.823, 8.246], [10.612, 6.975, 0.049], [8.045, 3.771, 5.23], [5.038, 6.042, 5.041], [4.765, 5.905, 10.5], [9.751, 0.777, 2.659], [4.482, 1.563, 8.009], [0.13, 6.161, 6.425], [6.191, 4.069, 2.853], [8.442, 5.835, 1.855], [5.317, 1.638, 1.307], [5.202, 9.121, 2.135], [2.707, 11.033, 1.819], [10.059, 3.591, 3.238], [5.579, 8.939, 10.649]]}}, "run_times": ["melt and quench on the learned potential PET-MAD-S 1.6 (with VASP's single points, to correct its pressure), 6 runs (97 to 102 atoms): 6,846 to 8,153 s each on 4 vCPUs (AMD EPYC).", "r²SCAN+rVV10 relaxation in VASP, 6 runs (97 to 102 atoms): 426 to 1,201 s each on 16 vCPUs (AMD EPYC, Intel Xeon).", "r²SCAN response to a field in VASP, 4 runs (99 to 102 atoms): 1,570 to 2,374 s each on 16 vCPUs (AMD EPYC).", "r²SCAN+rVV10 force constants in VASP, 4 runs (99 to 102 atoms): 1,081 to 1,511 s each on 16 vCPUs (AMD EPYC, Intel Xeon).", "r²SCAN+rVV10 elastic constants in VASP, 6 runs (97 to 102 atoms): 1,510 to 2,829 s each on 16 vCPUs (AMD EPYC, Intel Xeon).", "HSE06 levels in VASP, 4 runs (99 to 102 atoms): 152 to 288 s each on 16 vCPUs (AMD EPYC).", "r²SCAN optical spectrum in VASP, 4 runs (99 to 102 atoms): 500 to 932 s each on 16 vCPUs (AMD EPYC).", "r²SCAN response to a field in VASP (again, by damped steps, as the Born charges had missed their sum rule) (102 atoms): 2,623 s on 16 vCPUs (AMD EPYC)."]}